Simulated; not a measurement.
{"material": "amorphous Al₆₀Si₂₅Sc₁₅ oxynitride with 50% N", "nominal_atomic_percent": {"Al": 26.09, "N": 28.26, "O": 28.26, "Sc": 6.52, "Si": 10.87}, "how_its_cells_were_made": "The learned potential PET-MAD-S 1.6 cooled 6 melts of about 100 atoms (starting temperature 3800 to 4300 K) at 83 to 94 K/ps, with its pressure corrected to DFT's, to 45% of their starting temperature, and then to 300 K in a few ps. VASP, in r²SCAN+rVV10 without spin, then relaxed each glass's atoms and volume at 0 K. Springs kept the hot anions from pairing. So fast a quench leaves more disorder than a real glass has, and the composition may really crystallise or unmix.", "cell": "Number 1 of 6. One cell's values scatter about the glass's.", "atoms_in_the_cell": {"Al": 26, "N": 28, "O": 28, "Sc": 6, "Si": 11}, "structure": {"method": "A learned potential's quench, last relaxed in r²SCAN+rVV10 by our DFT code.", "cubic_cell_side_angstrom": 10.38, "positions_angstrom": {"Al": [[9.68, 7.37, 6.24], [5.09, 3.18, 2.57], [4.94, 3.61, 5.63], [0.04, 2.88, 7.56], [2.06, 0.64, 2.55], [0.3, 9.01, 4.16], [1.57, 2.4, 0.27], [1.33, 5.68, 0.82], [9.02, 10.11, 6.85], [4.39, 1.44, 7.17], [5.71, 7.39, 3.64], [0.17, 1.31, 5.48], [5.11, 10.36, 2.97], [2.75, 6.8, 4.97], [9.52, 4.43, 10.22], [6.79, 6.87, 9.4], [8.2, 0.29, 3.69], [4.33, 1.89, 0.21], [7.1, 1.84, 6.59], [6.54, 10.25, 8.79], [7.3, 1.52, 1.66], [5.99, 9.56, 5.78], [3.7, 9.61, 8.31], [3.73, 7.54, 1.95], [9.72, 7.34, 0.12], [9.75, 10.36, 0.98]], "N": [[9.49, 10.27, 4.96], [0.36, 7.06, 1.73], [5.45, 1.43, 1.87], [1.31, 4.19, 8.02], [4.8, 3.81, 0.83], [8.1, 10.16, 1.83], [9.79, 5.62, 6.73], [10.37, 5.94, 9.65], [0.24, 8.95, 10.22], [0.42, 3.1, 5.74], [0.85, 3.95, 0.85], [0.58, 9.8, 2.46], [4.79, 0.7, 8.92], [3.05, 6.14, 1.0], [8.38, 2.07, 3.15], [9.36, 4.6, 3.99], [3.85, 6.55, 6.45], [9.8, 8.62, 7.52], [3.55, 3.09, 6.82], [1.95, 8.53, 4.93], [7.18, 10.38, 7.0], [4.16, 10.02, 6.41], [5.2, 8.64, 2.36], [6.14, 7.78, 5.35], [7.95, 3.18, 5.79], [3.74, 5.21, 8.86], [9.22, 3.25, 8.83], [1.62, 7.12, 8.03]], "O": [[2.69, 8.83, 1.39], [4.06, 7.98, 8.76], [1.55, 5.35, 4.89], [0.04, 1.54, 0.69], [6.78, 2.7, 8.17], [4.12, 3.45, 4.04], [10.02, 1.15, 7.23], [5.54, 1.95, 5.88], [2.78, 1.37, 1.11], [1.33, 2.1, 3.31], [3.97, 6.75, 3.62], [1.9, 0.86, 5.55], [7.48, 2.82, 0.47], [7.91, 0.75, 9.54], [7.07, 6.72, 2.69], [6.54, 6.56, 7.69], [6.46, 10.35, 4.21], [7.58, 5.15, 9.47], [1.97, 9.82, 8.32], [3.44, 0.16, 3.71], [6.63, 3.96, 3.19], [2.9, 2.64, 9.43], [8.86, 4.76, 1.48], [6.55, 8.7, 9.56], [9.65, 7.56, 4.5], [5.97, 4.99, 5.93], [8.06, 7.19, 0.36], [5.56, 6.3, 0.25]], "Sc": [[6.88, 4.88, 1.07], [6.88, 8.56, 1.22], [2.31, 2.99, 4.9], [9.04, 6.32, 2.89], [10.15, 3.12, 2.38], [7.65, 4.61, 7.44]], "Si": [[0.85, 8.68, 8.49], [7.98, 3.46, 4.13], [5.56, 6.56, 6.35], [3.31, 6.73, 8.05], [4.2, 5.29, 0.15], [7.89, 2.36, 9.34], [1.12, 8.57, 1.39], [2.92, 3.82, 8.23], [0.05, 4.71, 5.33], [0.61, 5.71, 8.11], [2.87, 9.94, 5.25]]}}, "density": {"method": "The volume that VASP's r²SCAN+rVV10 gave after the learned potential's quench.", "known_error": "It was 4% from the measured density (root mean square) in 45 oxide glasses and dense films.", "g_per_cm3": 3.15}, "thermal_conductivity": {"method": "Calculated by the harmonic theory of Allen and Feldman, in r²SCAN+rVV10 without spin, by our plane-wave PAW DFT code. That relaxed the cell's atoms again at its volume, to 0.003 eV/Å, and found its force constants by perturbation theory, at 500 eV and Γ. They were interpolated to 4×4×4 wavevectors, with the long-ranged forces of the Born charges. A mode's diffusivity sums its couplings to the others by the heat flux, and we gave that sum's delta function a Gaussian's standard deviation of 1.6 meV, which is four spacings of the lower half of the modes. The modes have Bose–Einstein statistics, and the structure is frozen at every temperature. Anharmonicity, the long free paths of sound waves, any electrons' heat and a film's interfaces are left out.", "known_error": "It usually reads low, and it failed its check on films. For about 55 bulk oxide glasses at room temperature, it gave a median 0.8 of the measured value, and 0.65 to 1.1 for eight in ten. About a quarter of those were measured as diffusivities, which we multiplied by our own heat capacities. For 19 oxide and nitride films the median was 0.8 too, but that range was 0.5 to 1.6, and it predicted the changes between one laboratory's films no better than assuming none. In–Zn and In–Ga–Zn oxides read 0.45 to 0.75, and no oxide of Hf or Zr could be checked. Other temperatures are nearly unchecked, and the cold values can be much lower still, as Si₃N₄'s was at 100 K.", "at_300_k_w_per_m_k": 1.29, "along_x_y_and_z_at_300_k_w_per_m_k": [1.27, 1.34, 1.27], "by_temperature_w_per_m_k": {"100 K": 0.504, "150 K": 0.796, "200 K": 1.02, "250 K": 1.18, "300 K": 1.29, "400 K": 1.45, "500 K": 1.53, "600 K": 1.59}}, "dielectric_response": {"method": "Perturbation theory in r²SCAN+rVV10 by our DFT code, on a shifted 2×2×2 mesh, with the ions' part from the harmonic modes at Γ. One soft mode can dominate that part in a cell.", "known_error": "These weren't themselves checked against measurements. In 356 oxide cells both constants were a median 2% above those of a method in VASP, whose static constant erred by about 25% against measured oxides. That one was 1.6 to 1.8 times too high for five of nine films with much La or Zr, and only 0.4 to 0.6 of the four highest measured constants, those of Nb₂O₅, SrTa₂O₆, LaLuO₃ and a bismuth borate.", "electronic_dielectric_constant": 3.74, "static_dielectric_constant": 12.2, "mean_born_charges_e": {"Al": 2.71, "N": -2.41, "O": -2.09, "Sc": 3.49, "Si": 3.12}}, "run_times": ["r²SCAN+rVV10 relaxation, perturbation theory with a field and Allen–Feldman sums in our DFT code (99 atoms): 305 s on 16 vCPUs (AMD EPYC)."]}